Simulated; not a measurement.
{"formula": "Na2Mn(CO3)(PO4)", "space_group": "P2_1/m", "property": "refractive index and optical absorption", "method": {"name": "r²SCAN+U by independent particles, moved to HSE06's gap, without excitons, local fields, phonons or spin–orbit coupling", "program": "dft", "known_error": "We have no test on magnets, and in our tests on 54 other crystals with direct gaps over 1.2 eV, it missed the refractive index measured below the gap by 3% on average."}, "notes": ["In a magnet one shift for all transitions is crude, and those within an ion's own shell, which colour many such crystals, are missing.", "The onsets share the error of HSE06's gap. In our tests on 44 magnetic insulators of 3d metals, HSE06 missed the measured gap, mostly an edge of absorption, by 0.7 eV on average, and was usually too wide.", "Coordinates of k are in the reciprocal axes of the conventional cell.", "The remaining notes are on the crystal's structure and ground state.", "In our tests on oxides, the gap in r²SCAN with a U missed measured ones by 0.5 eV on average, and was about as often too wide as too narrow.", "r²SCAN+U can choose the wrong magnetic order, or give one to a crystal that really has none."], "caution": "The crystal's structure or ground state is in some doubt; see the notes after the results.", "structure": {"cell": {"a": 5.185, "b": 6.462, "c": 8.968, "beta": 90.37}, "sites": [["Na", "4f", 0.2257, 0.0057, 0.2679], ["Mn", "2e", 0.2292, 0.25, 0.857], ["C", "2e", 0.2892, 0.25, 0.5793], ["P", "2e", 0.6999, 0.25, 0.072], ["O", "2e", 0.0753, 0.25, 0.66], ["O", "2e", 0.2774, 0.25, 0.441], ["O", "2e", 0.3985, 0.25, 0.0499], ["O", "2e", 0.4946, 0.25, 0.6592], ["O", "2e", 0.8283, 0.25, 0.9192], ["O", "4f", 0.2246, 0.5582, 0.8367]], "relaxed_in": "r²SCAN+U (U = 1.7 eV on Mn)", "starting_structure": "a calculated one from the Materials Project"}, "values": {"refractive_index_at_long_wavelengths": 1.7, "electronic_permittivity": 2.89, "refractive_index_at_589_nm": 1.8, "refractive_index_at_589_nm_by_polarisation": {"at 13° from a": 1.63, "along b": 1.83, "at 14° from c": 1.93}, "birefringence_at_long_wavelengths": 0.211, "birefringence_at_589_nm": 0.303, "abbe_number": null, "onset_of_direct_absorption_at_1_per_μm_eV": 2.68, "onset_above_band_gap_eV": 0.34, "onset_of_direct_absorption_at_10_per_μm_eV": 2.7, "direct_absorption_at_589_nm_per_μm": 0, "efficiency_of_an_ideal_solar_cell_0.5_μm_thick_by_direct_absorption_percent": 6.5}, "ground_state": {"method": "r²SCAN+U", "program": "dft", "energy_above_hull_meV_per_atom": 0, "magnetic_order": "ferromagnetic", "kind_of_order_is_decided_in_this_method": false}, "notes_on_the_results": {"notes": ["Every transition is moved up by 1.32 eV, which makes the least direct gap 2.68 eV, as in HSE06. The band gap in HSE06 is 2.34 eV, and without phonons nothing is absorbed between the two.", "The transition across r²SCAN+U's least direct gap, at a point near k = (0.03, 0.17, 0.28), is weak: its Kane energy 2|p|²/m is 0.20 eV, as a mean over polarisations. No transition at that point up to 3.0 eV higher has a mean Kane energy of 1 eV. But absorption is strong just above that gap, so the transition across the least direct gap doesn't describe the edge.", "Some polarisation reaches 1 per μm at 2.68 eV, and at 2.78 eV all of them do, a spread of 0.10 eV. The first polarisation lies along b and the last at 17° from a, 90° apart.", "Up to 10 eV, the mean ε₂, smoothed by 0.1 eV, has 5 peaks, of which the lowest in energy and the most prominent are 2.2 at 2.9 eV, 1.2 at 4.0 eV, 1.6 at 6.5 eV and 3.4 at 9.5 eV.", "The mean index rises by 0.2164 from 656 to 486 nm, for an Abbe number of 3.7, which doesn't count, since the crystal absorbs at or near those wavelengths.", "Sunlight (AM1.5G) offers 8.3 mA/cm² above the band gap of 2.34 eV, of which a film 500 nm thick on a mirror, with no reflection at its front, absorbs 3.5 by direct transitions. With only the radiative loss of a perfect absorber with that gap, a film's efficiency would be 6.5%. With so indirect a gap a real film also absorbs with a phonon's help, as silicon does, and could be far more efficient.", "The remaining notes are on the crystal's structure and ground state.", "The magnetic order is undecided, since the lowest states are too close to rank with confidence."]}, "run_times": {"this_property": ["HSE06 single point with band energies (24 atoms, 24 k-points, bands at 5 k-points, spin-polarised): 29 s on 16 vCPUs (AMD EPYC).", "r²SCAN+U single point with independent-particle optics (24 atoms, 140 k-points, 165 bands, k·p interpolation between the k-points, spin-polarised): 50 s on 16 vCPUs (AMD EPYC).", "r²SCAN+U single point with independent-particle optics (24 atoms, 140 k-points, 1 k-point for the optics, 41 empty bands, spin-polarised): 39 s on 16 vCPUs (AMD EPYC).", "Together these used 31 vCPU-minutes."]}}